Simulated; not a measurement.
{"formula": "CsHgRuBr6", "space_group": "C2", "property": "relaxed structure and formation energy", "method": {"name": "r²SCAN+rVV10", "program": "dft"}, "notes": ["A learned potential took the relaxation's first steps, and DFT finished it. No distortion of lower symmetry was looked for, except any that an order of spins or orbitals brings, so the crystal may be unstable against one.", "The values with spin–orbit coupling rest on a further run, with no atom moved and the spins started along c. All the others leave it out.", "The hull is built from a list of measured and predicted phases of these elements, in the same method. Most of those were relaxed by a learned potential and then loosely by DFT, which in a few left the potential's cell as it was.", "In our tests the cohesive energies of 22 transition metals missed by 0.4 eV per atom on average, and a compound carries its elements' errors in proportion.", "A label such as Br1 counts that element's sites, in the structure's order.", "The formation energy is relative to bcc Cs, solid Hg, hcp Ru and solid Br₂.", "Our list of phases has no other structure of this formula, so none was compared.", "Without a U, the gap in r²SCAN+rVV10 of a compound with moments on an open d shell can be several times too narrow.", "The magnetic orders were compared without spin–orbit coupling, which is strong on Ru, and can change which is lowest.", "r²SCAN+rVV10 can choose the wrong magnetic order, or give one to a crystal that really has none."], "caution": "Some of these results are doubtful; see the notes after them.", "values": {"formation_energy_eV_per_atom": -0.778, "energy_above_hull_meV_per_atom": 72, "cohesive_energy_eV_per_atom": 2.68, "band_gap_eV": 0.51, "gap_is_direct": true, "least_direct_gap_eV": 0.51, "density_g_per_cm3": 4.6, "volume_Å3_per_atom": 36.68, "magnetic_order": "ferromagnetic", "kind_of_order_is_decided_in_this_method": false, "net_moment_μB_per_formula_unit": 1.0, "formation_energy_with_spin_orbit_eV_per_atom": -0.773, "band_gap_with_spin_orbit_eV": 0.48, "dimensions_of_bonding": 3, "is_polar": true, "nearest_neighbours_Å": {"Ru–Br": 2.47, "Hg–Br": 2.77, "Cs–Br": 3.52}, "neighbours": {"Cs": "6 Br (2 at 3.52, 2 at 3.56 and 2 at 3.58 Å)", "Hg": "6 Br (2 at 2.77 and 4 at 2.84 Å) [HgBr₆ octahedron, angles 76 to 100°]", "Ru": "6 Br (2 at 2.47 and 4 at 2.52 Å) [RuBr₆ octahedron, angles 87 to 95°]", "Br1": "1 Ru at 2.52 Å, 1 Hg at 2.84 Å (Ru–Br–Hg 99°) and 1 Cs at 3.52 Å", "Br2": "1 Ru at 2.47 Å, 1 Hg at 2.84 Å (Ru–Br–Hg 96°) and 1 Cs at 3.58 Å", "Br3": "1 Ru at 2.52 Å, 1 Hg at 2.77 Å (Ru–Br–Hg 97°) and 1 Cs at 3.56 Å"}, "shortest_distances_of_other_pairs_Å": {"Hg–Ru": 3.97}, "lowest_mixture_of_other_formulas": [{"formula": "Cs2RuBr6", "space_group": "Fm-3m", "share_of_atoms": 0.5, "formation_energy_eV_per_atom": -1.218, "structure_is_from": "Alexandria"}, {"formula": "HgBr2", "space_group": "Cmc2_1", "share_of_atoms": 0.333, "formation_energy_eV_per_atom": -0.542, "structure_is_from": "the Materials Project"}, {"formula": "RuBr3", "space_group": "Pmmn", "share_of_atoms": 0.148, "formation_energy_eV_per_atom": -0.405, "structure_is_from": "the Materials Project"}, {"formula": "Ru", "share_of_atoms": 0.018}], "energy_above_that_mixture_meV_per_atom": 72}, "structure": {"cell": {"a": 7.057, "b": 11.777, "c": 7.948, "beta": 91.47}, "sites": [["Cs", "2a", 0, 0, 0], ["Hg", "2b", 0, 0.321, 0.5], ["Ru", "2b", 0, 0.6669, 0.5], ["Br", "4c", 0.1439, 0.5119, 0.6814], ["Br", "4c", 0.1601, 0.8089, 0.6833], ["Br", "4c", 0.2179, 0.1699, 0.6888]], "relaxed_in": "r²SCAN+rVV10", "before_relaxation": {"source": "a calculated one from the Alexandria database", "space_group": "P312", "cell": {"a": 7.135, "c": 8.006}, "sites": [["Cs", "1a", 0, 0, 0], ["Hg", "1d", "1/3", "2/3", 0.5], ["Ru", "1f", "2/3", "1/3", 0.5], ["Br", "6l", 0.3851, 0.0394, 0.3183]]}}, "notes_on_the_results": {"notes": ["The crystal's relaxation began in space group P312 with 9 atoms in the primitive cell, and didn't keep that symmetry.", "Through its 6 Br, Hg shares edges with 3 Ru. Through its 6 Br, Ru shares edges with 3 Hg. That count leaves out Cs.", "The magnetic order is undecided, since an order that lay near or below parallel spins in rougher runs has no final run on this structure.", "The band gap is direct, at the zone-boundary point k = (0, 1, 0). Both edges of the gap belong to the minority spin. Here k is in the reciprocal axes of the conventional cell."], "on_the_method": {"known_error": "On compounds with a large volume per atom in our tests, it missed measured formation enthalpies by 0.06 eV per atom and volumes by 1.7% on average. Its competing phases and elements may have used any of our builds. Put on one zero, their energies agreed within 0.13 meV per atom in nine of ten, but about one magnetic run in fifty ended in another state."}}, "run_times": {"relaxation_and_ground_state": ["The learned potential PET-MAD, first guess at the structure, which DFT may not use (9 atoms): 13 s on 4 vCPUs (AMD EPYC).", "r²SCAN+rVV10 single point, 3 runs (9 atoms): from 16 s (5×5×5 k-mesh, light settings) to 28 s (5×5×5 k-mesh, spin-polarised, light settings) on 4 vCPUs (Intel Xeon), summing to 67 s.", "r²SCAN+rVV10 single point, 8 runs (spin-polarised): from 9 s (18 atoms, 75 k-points, light settings) to 63 s (18 atoms, 90 k-points, light settings) on 16 vCPUs, summing to 4.1 min.", "r²SCAN+rVV10 relaxation, 5 runs (spin-polarised): from 22 s (9 atoms, 150 k-points, 5 steps) to 15 min (18 atoms, 256 k-points, 10 steps) on 16 vCPUs (Intel Xeon), summing to 23 min.", "r²SCAN+rVV10 single point with band energies, 3 runs (9 atoms, spin-polarised): from 11 s (45 k-points, bands at 15 k-points) to 38 s (128 k-points, bands at 25 k-points) on 16 vCPUs (Intel Xeon), summing to 81 s.", "r²SCAN+rVV10+SOC single point with band energies (9 atoms, 45 k-points, bands at 15 k-points): 38 s on 16 vCPUs (Intel Xeon).", "Together these used 8.0 vCPU-hours."]}}